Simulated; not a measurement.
{"property": "adsorption energy", "adsorbate": "thiophene", "adsorbate_name": "thiophene", "adsorbate_formula": "C4H4S", "surface": "Mo(110), with half a layer of O in threefold hollows (2×1)", "series": ["Adsorption of aromatic rings on Mo(110), with half a layer of O in threefold hollows (2×1), changing the ring", "Adsorption of thiophene on metals with adsorbed O, changing the metal, with its usual cover of O", "Adsorption of thiophene on the metals, nitrides and oxides that meet in selective deposition, changing the surface"], "definition": "The energy of the slab with one adsorbate, less those of the relaxed clean slab and the free adsorbate, so that a negative one means binding. It has no zero-point, thermal or spin–orbit term.", "method": "Plane-wave PAW DFT, with a dipole correction and Gaussian smearing of 0.2 eV, extrapolated to none. r²SCAN+rVV10 relaxed the slabs at a cutoff of 570 eV with a Γ-centred 3×3 mesh. rev-vdW-DF2 and vdW-DF2 each relaxed the lowest structure and its references again, with no search of its own (so a looser form may be lower in it) and with the slab scaled to its own lattice, at 510 eV (570 for vdW-DF2). The free adsorbate is in a box, at Γ with 0.01 eV of smearing, relaxed from a conformer that the learned potential OrbMol chose. The DFT code's cutoffs are the middle of a smooth edge, and its single points have its search for lower electronic states. The slab's runs have no spin.", "slab": "The slab was cut from the bulk crystal, with 4 atomic layers. The lowest 2 are held at the bulk's places. Its cell has 64 Mo and 8 O, and one adsorbate on one side, which is 0.89 per nm².", "search": "The learned potential PET-MAD with D3 and another learned potential proposed poses from 240 starts and 64 further moves. DFT took a few steps in 10 trials, and went on to relax 4. The search was for the whole molecule, and didn't look for its reactions, whose products may lie much lower. Starts were put in contact, so a barrier may lie between the gas and a structure here.", "known_errors": "This sort of face wasn't checked against measurements. On others r²SCAN+rVV10 mostly bound small adsorbates too strongly, with mean errors of 23% for atoms, radicals and CO on bare metals, 31% for other molecules there and 41% on bare conducting compounds. Against the RPA on its own structures, on Cu, Ru, Mo and TiN, r²SCAN+rVV10 bound molecules more strongly by 0.42 eV on average (44%, in 38 cases), and atoms and radicals by 0.45 eV (12%, in 17). rev-vdW-DF2 did so by 21% and 13%. In 70 random cases, two searches that were at least as thorough as this one differed by over 0.05 eV in five (by up to 1.2 eV, or about 50%), and in a sixth only one of them found a minimum with the molecule whole. So a lower structure is missed in a few per cent or more. In 25 cases, 1.3 to 2 times the area moved the energy by 0.02 eV on average (1%), and 0.19 at most. On ten metallic faces two more held layers moved CO's and O's energies by 0.06 eV on average (2%), and by 0.13 at most.", "notes": ["The pattern of O is borrowed from W(110)."], "adsorption_energy_eV": {"r²SCAN+rVV10": -0.86, "rev-vdW-DF2": -0.73, "vdW-DF2": -0.58}, "agreement": "The 3 functionals agree on the sign. They span 0.28 eV, or 33% of r²SCAN+rVV10's value.", "log10_of_the_desorption_rate_per_s": {"about": "Only an estimate, which takes the binding energy for the barrier. Its prefactor of 1e16 per second is assumed, and could be off by two or three powers of ten. Each 0.1 eV of error in the energy is about another, and r²SCAN+rVV10 mostly binds too strongly, so the true rate is probably higher, and may lie outside the range. A reaction may come first.", "150 °C": {"r²SCAN+rVV10": 6, "range_over_the_functionals": [6, 9]}, "300 °C": {"r²SCAN+rVV10": 8, "range_over_the_functionals": [8, 11]}}, "in_r²SCAN+rVV10": {"geometry": {"about": "A bond here is a distance within 0.4 Å of the sum of two covalent radii, or 0.3 Å with H.", "binding": "Its S is bonded to 1 Mo of the surface.", "bonds_to_the_surface": {"adsorbate S (which had bonds to 2 C) to surface Mo (which had 1 O among its neighbours)": {"ang": [2.74], "bond_index_ICOBI": [0.24]}}, "height_of_its_lowest_S_over_the_outermost_O_ang": 1.63, "its_most_changed_bonds_free_and_adsorbed_ang": {"S–C": [[1.709, 1.731], [1.709, 1.724]]}, "angles_free_and_adsorbed_deg": {"at its bonded S": [[92.3], [92.3]]}, "largest_move_in_the_slab_but_for_H_ang": {"Mo": 0.13}, "shortest_distance_to_its_periodic_images_ang": 7.08}, "parts_of_the_energy_eV": {"straining_the_slab": 0.13, "straining_the_adsorbate": 0.02, "joining_the_two_in_those_shapes": -1.01}, "rVV10's_term_within_the_whole_eV": -0.45, "bader_charges_e": {"net_on_the_adsorbate's_atoms": 0.12, "at_its_closest_bonds_before_and_after": {"adsorbate S (which had bonds to 2 C)": [0.26, 0.15], "surface Mo (which had 1 O among its neighbours)": [0.37, 0.43]}}, "dipole_of_the_free_adsorbate_debye": 0.51, "work_function_clean_and_covered_eV": [5.17, 4.39], "d_band_centre_of_the_clean_site_from_the_fermi_level_eV": {"Mo": -0.37}, "other_relaxed_structures": [{"binding": "Its S is bonded to 1 Mo of the surface.", "closest_bonds": ["adsorbate S (which had bonds to 2 C) to surface Mo (which had 1 O among its neighbours), 2.98 Å"], "energy_from_the_same_zero_eV": -0.82}, {"binding": "Its C is near enough to the surface's Mo for a long or partial bond.", "closest_bonds": ["adsorbate C (which had bonds to 1 C, 1 H and 1 S) to surface Mo (which had 1 O among its neighbours), 2.99 Å"], "energy_from_the_same_zero_eV": -0.81}], "structure": {"about": "In Å, from the slab's nearest atom, with z along the outward normal.", "cell_ang": [[10.891, 0.0, 0.0], [-3.63, 10.268, 0.0], [0.0, 0.0, 29.0]], "adsorbate": ["C -2.47 -1.72 2.72", "C -3.19 -2.94 2.89", "C -2.56 -4.02 2.34", "S -1.05 -3.55 1.64", "C -1.30 -1.89 2.05", "H -2.81 -0.76 3.08", "H -4.15 -3.01 3.39", "H -2.88 -5.04 2.31", "H -0.53 -1.17 1.80"], "nearest_atoms_of_the_slab": ["O 0.00 0.00 0.00", "O -3.69 -5.19 -0.01", "O 0.97 -2.53 0.04", "Mo -0.56 -3.47 -1.05", "Mo -1.45 -0.85 -1.17", "O -4.57 -2.60 0.01", "Mo -3.16 -3.54 -1.12", "Mo 1.41 -0.95 -1.13", "O -2.76 -7.73 0.02", "O 1.78 -5.15 0.02", "Mo -2.24 -6.11 -1.12"]}}, "as_the_other_functionals_relaxed_it": {"rev-vdW-DF2": {"lattice_longer_by_percent": 0.1, "bond_from_its_S_to_Mo_ang": 2.74}, "vdW-DF2": {"lattice_longer_by_percent": 2.7, "binding": "No atom of it is within bonding distance of the surface, and it has no ordinary hydrogen bond.", "distance_from_its_S_to_Mo_ang": 3.37}}, "orbital_levels_from_the_vacuum_eV": {"about": "An empty level within 1.2 eV of the vacuum is left out.", "r²SCAN+rVV10": {"free_adsorbate": {"highest_filled": -6.04}}}, "runs_below": "They are those on the slab with its adsorbate, and any that ran out of memory. The references' had like inputs, and are left out with their warnings. The first steps were stopped after six on purpose, which the DFT code can call a failure.", "run_times": ["relaxations with a learned potential, and not DFT (81 atoms): 23 s on one shared H100.", "search for poses with the learned potential PET-MAD-S 1.6.0 and D3 (81 atoms): 674 s on 16 vCPUs (Intel Xeon).", "r²SCAN+rVV10 first steps from several poses in the DFT code, 3 runs (81 atoms): 1,082 to 2,498 s each on 8 vCPUs (AMD EPYC).", "r²SCAN+rVV10 relaxation, 4 runs (81 atoms): 819 to 2,318 s each on 8 vCPUs (AMD EPYC).", "r²SCAN+rVV10 single point, 3 runs (81 atoms): 247 to 501 s each on 16 vCPUs (AMD EPYC).", "run in the DFT code that needed more memory, 2 runs: 107 to 353 s each on 8 vCPUs (AMD EPYC).", "rev-vdW-DF2 relaxation (81 atoms): 1,261 s on 8 vCPUs (AMD EPYC).", "rev-vdW-DF2 single point (81 atoms): 80 s on 16 vCPUs (AMD EPYC).", "vdW-DF2 relaxation (81 atoms): 962 s on 16 vCPUs (AMD EPYC).", "vdW-DF2 single point (81 atoms): 84 s on 16 vCPUs (AMD EPYC)."]}